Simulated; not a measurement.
{"formula": "BaAgF5", "space_group": "P-1", "property": "band gap under pressure", "method": {"name": "r²SCAN, from cells of slightly less and more volume with the shape and atoms relaxed, at 0 K", "program": "dft", "known_error": "In our tests of r²SCAN on nine mostly stiff crystals without moments, the gap's dE/d ln V was on average 1.0 eV from the measured one and its dE/dP 7 meV per GPa, though a soft crystal's error per GPa can be many times that."}, "notes": ["The remaining notes are on the crystal's structure and ground state.", "In our tests on oxides and fluorides of Cu or Ag that is beyond divalent, the gap in r²SCAN was typically 45 to 65% narrower than HSE06's, which may itself be too wide."], "structure": {"cell": {"a": 4.646, "b": 6.231, "c": 7.628, "alpha": 89.76, "beta": 104.97, "gamma": 91.71}, "sites": [["Ag", "2i", -0.0047, 0.295, 0.1582], ["Ba", "2i", 0.3233, 0.2053, 0.6689], ["F", "2i", 0.2034, 0.9856, 0.3686], ["F", "2i", 0.2179, 0.4937, 0.3455], ["F", "2i", 0.2525, 0.8906, 0.0208], ["F", "2i", 0.2475, 0.3624, -0.0024], ["F", "2i", 0.2719, 0.7484, 0.6883]], "relaxed_in": "r²SCAN", "starting_structure": "a guess, made by putting other elements into another crystal's structure, and relaxing or resizing it with learned potentials"}, "values": {"gap_slope_with_pressure_meV_per_GPa": -30.4, "gap_slope_with_log_volume_eV": 1.0, "least_direct_gap_slope_with_log_volume_eV": 1.0, "hydrostatic_bulk_modulus_GPa": 33.0}, "ground_state": {"method": "r²SCAN", "program": "dft", "energy_above_hull_meV_per_atom": 7, "band_gap_eV": 1.45, "magnetic_order": "none"}, "notes_on_the_results": {"notes": ["With 2% less and more volume (steps of 0.02 in ln V), and the shape and atoms relaxed, the pressure changes by +0.80 and −0.52 GPa, which is a bulk modulus of 33.0 GPa. Each 1% of volume changes a by 0.25%, b by 0.90% and c by −0.14%, and the angles too.", "The r²SCAN gap changes by −22 meV when squeezed and by +18 meV when stretched, so dE/d ln V is 1.00 eV and dE/dP is −30.4 meV per GPa.", "The gap stays direct, so the least direct gap has nearly the same slope."]}, "run_times": {"this_property": ["r²SCAN relaxation in a fixed cell, 11 runs (14 atoms, 168 k-points): from 11 s (1 step) to 32 s (5 steps) on 16 vCPUs (AMD EPYC), summing to 4.3 min.", "r²SCAN single point with band energies, 3 runs (14 atoms, bands at 96 k-points): from 12 s to 16 s (both of those: 48 k-points) on 16 vCPUs (AMD EPYC), summing to 41 s.", "Together these used 80 vCPU-minutes."]}}